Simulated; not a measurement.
{"formula": "CdSnSbP", "space_group": "Cc", "property": "Seebeck coefficient against doping and temperature", "of": {"carriers": "electrons"}, "method": {"name": "Boltzmann equation at a constant relaxation time, on r²SCAN's bands with spin–orbit coupling and without rVV10", "program": "The DFT code and BoltzTraP2 26.3.1", "known_error": "In our tests on 18 doped crystals with gaps under 1 eV in r²SCAN, it missed 76 measured coefficients by 24 μV/K in the median, and nine in ten by under 100."}, "notes": ["BoltzTraP2 interpolated the bands from 387 k-points that symmetry leaves distinct, and misses further points near the edges by about 3 meV.", "The undoped values hang on the gap, and the coefficient above all on the assumption that electrons and holes have the same relaxation time. At 300 K they hold only for a perfect crystal, since a real one's defects can outnumber so few carriers.", "Each mass is that of one parabolic band with as many electrons and the same conductivity or Seebeck coefficient. Those are of the electrons alone, and count the undoped crystal's own among them.", "The values without an axis are for grains of all orientations side by side. In so low a symmetry the axes are the conductivity's principal ones, which are found anew at each doping and temperature.", "While one sign of carrier conducts, the coefficient depends on how the relaxation time changes with energy, and not on its length. The second set of values has scattering in proportion to the density of states, which in doped crystals missed measurements by more, nearly always falling short, and sometimes had the wrong sign.", "Doping only moves the Fermi level in the static crystal's bands, which is crude at 10²¹ per cm³. Phonon drag and polarons are left out, and whether the crystal can be so doped or so heated isn't calculated."], "caution": "Some of these results are doubtful; see the notes after them.", "structure": {"cell": {"a": 8.801, "b": 8.81, "c": 7.432, "beta": 125.24}, "sites": [["Cd", "4a", 0, 0.1485, 0], ["Sn", "4a", 0.0355, 0.3877, 0.5012], ["Sb", "4a", 0.1457, 0.121, 0.7504], ["P", "4a", 0.1446, 0.3806, 0.251]], "relaxed_in": "r²SCAN+rVV10", "starting_structure": "a calculated one from the Open Quantum Materials Database"}, "values": {"net_doping_per_cm3": [1e+18, 1e+19, 1e+20, 1e+21], "seebeck_coefficient_microvolt_per_K": {"300 K": [-115, -40, null, null], "600 K": [-185, -85, null, null], "900 K": [-148, -146, -147, null]}, "seebeck_coefficient_with_scattering_by_density_of_states_microvolt_per_K": {"300 K": [-63, -1, null, null], "600 K": [-122, -10, null, null], "900 K": [-120, -33, 54, null]}, "seebeck_coefficient_by_axis_microvolt_per_K": {"best conducting": {"300 K": [-116, -40, null, null], "600 K": [-182, -84, null, null], "900 K": [-133, -143, -144, null]}, "second": {"300 K": [-116, -41, null, null], "600 K": [-188, -88, null, null], "900 K": [-157, -152, -154, null]}, "third": {"300 K": [-113, -39, null, null], "600 K": [-186, -82, null, null], "900 K": [-162, -143, -144, null]}}, "conductivity_over_relaxation_time_1e18_per_ohm_m_s": {"300 K": [0.52, 3.1, null, null], "600 K": [0.48, 2.9, null, null], "900 K": [0.82, 2.5, 12, null]}, "conductivity_over_relaxation_time_by_axis_1e18_per_ohm_m_s": {"best conducting": {"300 K": [0.66, 3.8, null, null], "600 K": [0.6, 3.6, null, null], "900 K": [1.0, 3.1, 15, null]}, "second": {"300 K": [0.46, 2.8, null, null], "600 K": [0.42, 2.7, null, null], "900 K": [0.73, 2.3, 12, null]}, "third": {"300 K": [0.45, 2.6, null, null], "600 K": [0.41, 2.4, null, null], "900 K": [0.67, 2.1, 9.6, null]}}, "undoped_seebeck_coefficient_microvolt_per_K": {"300 K": -299, "600 K": -168, "900 K": -121}, "undoped_seebeck_coefficient_with_scattering_by_density_of_states_microvolt_per_K": {"300 K": -442, "600 K": -213, "900 K": -137}, "undoped_seebeck_coefficient_by_axis_microvolt_per_K": {"best conducting": {"300 K": -218, "600 K": -139, "900 K": -99}, "second": {"300 K": -349, "600 K": -179, "900 K": -132}, "third": {"300 K": -383, "600 K": -202, "900 K": -144}}, "undoped_conductivity_over_relaxation_time_1e18_per_ohm_m_s": {"300 K": 0.0051, "600 K": 0.17, "900 K": 0.69}, "undoped_conductivity_over_relaxation_time_by_axis_1e18_per_ohm_m_s": {"best conducting": {"300 K": 0.007, "600 K": 0.23, "900 K": 0.89}, "second": {"300 K": 0.0043, "600 K": 0.15, "900 K": 0.61}, "third": {"300 K": 0.0042, "600 K": 0.14, "900 K": 0.56}}, "undoped_carriers_of_each_sign_per_cm3": {"300 K": 7400000000000000.0, "600 K": 3.2e+17, "900 K": 1.8e+18}, "fermi_level_above_the_conduction_band_bottom_eV": {"300 K": [0.07, 0.27, null, null], "600 K": [0.04, 0.25, null, null], "900 K": [0.04, 0.2, 0.49, null]}, "conductivity_mass_in_electron_masses": {"300 K": [0.054, 0.091, null, null], "600 K": [0.064, 0.097, null, null], "900 K": [0.087, 0.11, 0.23, null]}, "seebeck_mass_in_electron_masses": {"300 K": [0.043, 0.062, null, null], "600 K": [0.048, 0.069, null, null], "900 K": [0.066, 0.094, 0.43, null]}, "highest_power_factor_over_relaxation_time_1e10_W_per_m_K2_s": {"300 K": 1.2, "600 K": 9.3, "900 K": 29}, "doping_at_that_power_factor_per_cm3": {"300 K": 5e+19, "600 K": 7e+19, "900 K": 1e+20}, "seebeck_coefficient_at_that_power_factor_microvolt_per_K": {"300 K": -38, "600 K": -96, "900 K": -148}, "with_a_coefficient_of_at_least_100_microvolt_per_K": {"highest_power_factor_over_relaxation_time_1e10_W_per_m_K2_s": {"300 K": 0.71, "600 K": 2.0}, "doping_at_that_power_factor_per_cm3": {"300 K": 6e+17, "600 K": 6e+18}, "seebeck_coefficient_at_that_power_factor_microvolt_per_K": {"300 K": -144, "600 K": -100}}, "gap_of_these_bands_eV": 0.25}, "ground_state": {"method": "r²SCAN+rVV10", "program": "dft", "energy_above_hull_meV_per_atom": 20, "magnetic_order": "none"}, "notes_on_the_results": {"notes": ["The undoped crystal's own electrons and holes change the coefficient by 10 μV/K or more up to 10¹⁸ per cm³ at 600 K and up to 10¹⁸ at 900 K, and the second set's often at heavier doping and lower temperature too. Those values hang on the gap, and on giving electrons and holes the same relaxation time. r²SCAN usually makes a gap too narrow. HSE06 gives these bands a gap of 0.56 eV.", "The bands have a gap of 0.25 eV, against a gap of 0.31 eV without spin–orbit coupling.", "Within 0.3 eV of their bottom, the conduction bands have minima at Γ (one valley).", "A null Seebeck coefficient at one doping is where the Fermi level would lie over 0.5 eV beyond the gap, which wasn't calculated.", "The highest power factor is sought among the dopings of 10¹⁷ to 10²¹ per cm³ that give the coefficient the carriers' own sign, and leave the Fermi level within 0.5 eV of the gap. At 300, 600 and 900 K it is still rising at one of those limits. At 300 and 600 K its coefficient is under 100 μV/K in size, so the carriers' own conduction of heat would leave a poor thermoelectric.", "The remaining notes are on the crystal's structure and ground state.", "In r²SCAN+rVV10, a gap as narrow as this crystal's is often half the real one, or less."]}, "run_times": {"this_property": ["r²SCAN single point, 2 runs (8 atoms): 9 s (36 k-points) and 16 s (180 k-points) on 4 vCPUs (Intel Xeon 6975P-C).", "r²SCAN single point with band energies, 4 runs (8 atoms, 100 k-points): from 8 s (bands at 1 k-point) to 52 s (bands at 177 k-points) on 4 vCPUs, summing to 89 s.", "r²SCAN+SOC single point with band energies, 4 runs (8 atoms, 75 k-points): from 32 s (bands at 50 k-points) to 80 s (bands at 184 k-points) on 16 vCPUs (AMD EPYC), summing to 3.5 min.", "BoltzTraP2, band interpolation and Boltzmann transport (8 atoms, 10 bands, 387 irreducible k-points): 28 s on 4 vCPUs (AMD EPYC).", "BoltzTraP2, band interpolation and search for valleys (8 atoms, 10 bands, 387 irreducible k-points): 22 s on 4 vCPUs (AMD EPYC).", "Together these used 66 vCPU-minutes."]}}